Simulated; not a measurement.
{"formula": "Hg3GeS2F6", "space_group": "P-3m1", "property": "spin–orbit splittings at the band edges", "method": {"name": "r²SCAN with spin–orbit coupling", "program": "dft", "known_error": "In our tests on 11 semiconductors with no atom heavier than tellurium, r²SCAN's split-off energies were typically 5% under the measured ones (in Carrier and Wei, arXiv:cond-mat/0403409), while its gaps are usually too narrow, and its spin splittings have had only one test against measurement (Sakano et al., arXiv:1205.3005)."}, "notes": ["The bands, and so the gap, were made self-consistent with spin–orbit coupling, with no atom moved.", "The crystal has an inversion, which with time reversal keeps every level twofold, so no band's spins are split.", "The remaining notes are on the crystal's structure and ground state.", "The gap of a halide in r²SCAN+rVV10 is typically 25 to 35% too narrow, by our tests."], "caution": "The crystal's structure or ground state is in some doubt; see the notes after the results.", "structure": {"cell": {"a": 7.416, "c": 4.49}, "sites": [["Hg", "3e", 0.5, 0, 0], ["Ge", "1b", 0, 0, 0.5], ["S", "2d", "1/3", "2/3", 0.2223], ["F", "6i", 0.1158, 0.8842, 0.2736]], "relaxed_in": "r²SCAN+rVV10", "starting_structure": "a calculated one, made by putting other elements into a structure from the Materials Project or the Crystallography Open Database and relaxing it with the learned potential PET-OMat"}, "values": {"r²SCAN_gap_without_the_coupling_eV": 3.43, "r²SCAN_gap_with_the_coupling_eV": 3.45, "valence_top_at": "M", "conduction_bottom_at": "Γ", "valence_spin_splitting_meV": 0, "valence_spin_splitting_coefficient_α_eV_Å": 0, "conduction_spin_splitting_meV": 0, "conduction_spin_splitting_coefficient_α_eV_Å": 0}, "ground_state": {"method": "r²SCAN+rVV10", "program": "dft", "energy_above_hull_meV_per_atom": 55, "magnetic_order": "none"}, "notes_on_the_results": {"notes": ["Without the coupling, neither edge is a threefold level that lies clear of the other bands, so no split-off energy is given.", "The remaining notes are on the crystal's structure and ground state.", "The crystal lies 55 meV per atom above another structure of this formula, one from Alexandria in space group C2/m."]}, "run_times": {"this_property": ["r²SCAN single point, 2 runs (12 atoms): 7 s (36 k-points) and 16 s (243 k-points) on 4 vCPUs (Intel Xeon).", "r²SCAN single point with band energies, 2 runs (12 atoms, 36 k-points): 16 s (bands at 55 k-points) and 18 s (bands at 31 k-points) on 4 vCPUs (Intel Xeon).", "r²SCAN+SOC single point with band energies (12 atoms, 36 k-points, with a search for the band edges over many further k-points): 9 s on 16 vCPUs (AMD EPYC).", "Together these used 6.2 vCPU-minutes."]}}